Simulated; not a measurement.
{"fragment": "Ir(CH3C(O)CC(CH3)O)(CO)2", "formula": "IrC7H6O4", "covered_by": "O*, 8 in the cell, or 5.0 a nm²", "face": "Ir(111)", "about": "Part of a network of reactions for the thermal atomic layer deposition of Ir on itself. The slab was cut from the crystal at rev-vdW-DF2's lattice (a = 3.859 Å), and is 11.1 Å thick, with its lowest 67% of atoms held. In rev-vdW-DF2's tests of this slab with Cl, CO and an adatom, a finer k-mesh than the energies' moved an energy of adsorption by up to 0.02 eV (1.0%), a wider cell (where the site was the same) by 0.05 eV (2.3%), and more held layers by 0.06 eV (2.9%), where the percentages are of those energies' mean size.", "method": "Plane-wave PAW DFT in our DFT code. rev-vdW-DF2 made the structures and vibrations, from starts that learned potentials proposed, and r²SCAN+rVV10, optB88-vdW and RPBE are single points on those structures. optB88-vdW is close kin to rev-vdW-DF2, so their agreement shows little. RPBE has no dispersion, so it binds large fragments too weakly, to the slab and to each other. A star marks what is adsorbed. Energies are electronic, with no zero-point energy unless they say so. PET-MAD ran with D3 dispersion. The slab is Ir150, with its lowest 100 atoms held, in a cell of 1.61 nm² by 30 Å, with a dipole correction. Its k-mesh is 2×2 shifted for structures and 3×3 shifted for energies, which are extrapolated from a Gaussian smearing of 0.2 eV. Each energy had a search for lower electronic states. rev-vdW-DF2's also tested for a magnet, and the other methods have spin only where it found one. In a bond or a structure the slab's atoms are marked (s) and the layer's (l), and z is from the slab's highest atom under the layer alone. Atoms count as bonded within 1.22 times the sum of their covalent radii plus 0.1 Å, and hollows of different stacking aren't told apart. Wavenumbers are with the slab held still, so by the reduced mass the stretch of a bond to one of its atoms is too low, by up to about half where that atom is much the lighter. The layer is held still too, so the stretch of a heavy atom's bond to one of its light atoms can be several times too low. The layer's copies are spectators, and whatever the equation names is added to them. Every structure has that same count, which stay whole on the slab but are arranged anew, and its energy is taken against the layer alone, as its own search arranged it, which needn't be the lowest way. What is added can squeeze the spectators into the rest of a small cell, which can cost more than on a wide face at this coverage. Only a metal atom that is added, bare or in a complex, may bond to spectators, and not if one of its ligands is their like. Any other bond to one counts as another species, and so as another step. Whether such a layer would form, or last at a process's temperature, isn't tested here.", "the_layer_alone_in_rev-vdW-DF2": {"copies_by_their_bonds": {"O to 3 Ir": 8}}, "known_errors": ["Against 9 binding energies of H, O and small molecules on Ru, Rh and Ir, derived from measurements, the mean absolute error was 0.33 eV (29% of the mean size) in rev-vdW-DF2, 0.49 (43%) in r²SCAN+rVV10, 0.33 (29%) in optB88-vdW and 0.29 (25%) in RPBE. In rev-vdW-DF2, all of them were too strong. RPBE's error is mostly that of NH₃ and two alkanes, which it binds too weakly or not at all. In rev-vdW-DF2, 7 differences between them of over 0.2 eV (0.61 on average) were 25% off, and 100% had the right sign. So rev-vdW-DF2 missed our pass mark (0.2 eV and 25%, with differences under 50% off and 85% right in sign). Trends between faces are barely tested. No measured case had a halogen, a precursor or a large ligand, or was on Mo or a compound.", "In all 26 whole reactions that were checked against tabulated enthalpies (of metal halides, carbonyls and RuO₄), all four methods put the way from the gaseous precursor to the film too far uphill, by a mean 1.6 to 1.9 eV a molecule (47% to 57% of the mean size). Their spread doesn't show this error, and how it's shared among the steps is unknown.", "That check is of clean faces. Among spectators only two values were checked, water's binding among O on Ru and CO's barrier to burning among O on Rh (with 0.44 of a layer, against the measured 0.5), and the mean absolute error was 0.18 eV (20% of the mean size) in rev-vdW-DF2, 0.33 (37%) in r²SCAN+rVV10, 0.18 (21%) in optB88-vdW and 0.27 (30%) in RPBE. These are too few for a pass.", "A lower arrangement may exist. A fragment that is no step's reactant has seldom had such a start.", "Of 161 random states and tops on covered faces, a search twice as long from another seed found one lower by over 0.1 eV for 29 (18%), by 1.12 eV at most, and only a higher one for 25. It found one for 1 of the 2 that had none.", "In 14 random cases with no spin in the narrower cells, VASP's r²SCAN+rVV10 gave the saddles' heights over their two ends within 0.008 eV of this program's on average (1.0% of their mean size), and 0.04 eV at worst."], "search": "The learned potential PET-MAD relaxed 56 starts, and then 32 changes to the lowest. Some were set aside, as it broke up (2 starts). Another learned potential relaxed the lowest again. DFT relaxed 4 of the proposed structures.", "reaction": "Ir(solid) + 7 CH4(g) + 4 H2O(g) → Ir(CH3C(O)CC(CH3)O)(CO)2* + 15 H2(g)", "its_energy_eV": {"covered": {"rev-vdW-DF2": 7.5, "r²SCAN+rVV10": 8.16, "optB88-vdW": 7.12, "RPBE": 10.46, "range": "3.34 eV, 40% of their mean size (1.04 eV without RPBE)", "signs": "agree"}, "clean": {"rev-vdW-DF2": 7.03, "r²SCAN+rVV10": 7.74, "optB88-vdW": 6.76, "RPBE": 10.09}}, "rise_from_the_clean_face_eV": {"rev-vdW-DF2": 0.47, "r²SCAN+rVV10": 0.42, "optB88-vdW": 0.37, "RPBE": 0.37, "range": "0.10 eV, 25% of their mean size (0.10 eV without RPBE)", "signs": "agree"}, "in_rev-vdW-DF2": {"bonded": "Ir to 3 Ir; O to 1 Ir (×2); C to 1 Ir", "bonded_on_the_clean_face": "Ir to 3 Ir; C to 1 Ir (×2); C to 2 Ir; O to 1 Ir", "bonds_to_the_slab_Å": {"Ir1–Ir(s)": [2.59, 2.65, 2.78], "O7–Ir(s)": [2.08], "C8–Ir(s)": [2.1], "O14–Ir(s)": [2.06]}, "own_bonds_Å": {"C2–C6": 1.5, "C6–O7": 1.27, "Ir1–C8": 2.24, "C6–C8": 1.46, "C8–C9": 1.46, "C9–C10": 1.51, "C9–O14": 1.28, "Ir1–C15": 1.88, "C15–O16": 1.15, "Ir1–C17": 1.87, "C17–O18": 1.15}, "bader_charge_e": -0.24, "bader_charges_e": {"Ir1": 0.45, "C2": 0.02, "C6": 0.79, "O7": -1.04, "C8": -0.24, "C9": 0.75, "C10": 0.03, "O14": -1.04, "C15": 0.96, "O16": -1.08, "C17": 0.97, "O18": -1.08}, "work_function_eV": {"the_layer_alone": 6.11, "with_it": 5.08}, "wavenumbers_cm-1": "38 52 54 62 73 89 95 119 130 144 150 184 196 250 257 270 320 328 364 385 409 472 486 497 511 522 526 588 640 648 818 949 977 990 999 1006 1232 1262 1337 1348 1366 1402 1414 1424 1442 1463 1983 2025 2951 2960 3030 3033 3064 3079", "to_the_nearest_spectators_Å": ["C15–O(l) 3.07", "O14–O(l) 3.21", "O7–O(l) 3.37"], "structure_Å": "Ir1 0.00 0.00 2.09; C2 2.75 -1.93 4.15; H3 2.77 -3.01 4.32; H4 1.95 -1.48 4.75; H5 3.71 -1.51 4.49; C6 2.58 -1.69 2.68; O7 2.81 -2.73 1.98; C8 2.20 -0.43 2.05; C9 2.60 0.84 2.65; C10 2.80 1.10 4.12; H11 3.82 0.80 4.42; H12 2.08 0.57 4.76; H13 2.71 2.18 4.28; O14 2.90 1.86 1.94; C15 -0.53 -1.41 3.21; O16 -0.91 -2.23 3.93; C17 -0.95 1.26 3.09; O18 -1.52 2.07 3.69; Ir(s) 1.60 -0.49 0.04; Ir(s) 0.15 1.82 -0.01; Ir(s) -1.22 -0.50 -0.15; Ir(s) 2.86 -2.85 -0.09; Ir(s) 2.92 1.85 -0.11; O(l) -1.15 -3.68 1.24; O(l) 5.59 3.45 1.22; O(l) 2.84 -6.01 1.24"}, "run_times": ["a search for a fragment's layers with the learned potential PET-MAD (179 atoms): 2,130 s on 16 vCPUs (AMD EPYC).", "anneals by molecular dynamics, and relaxations with a learned potential, and not DFT (158 atoms): 141 s on one shared H100.", "relaxations with a learned potential, and not DFT, 2 runs (158 to 176 atoms): 1 to 2 s each on one shared H100.", "rev-vdW-DF2 relaxation of a slab in our DFT code, 8 runs (158 to 176 atoms): 162 to 2,925 s each on 16 vCPUs (AMD EPYC, Intel Xeon).", "a run of our DFT code that needed more memory, 3 runs (158 to 176 atoms): 214 to 533 s each on 16 vCPUs (AMD EPYC, Intel Xeon).", "rev-vdW-DF2 single point on a slab in our DFT code, with a search for lower electronic states, 3 runs (158 to 176 atoms): 683 to 1,785 s each on 32 vCPUs (AMD EPYC, Intel Xeon).", "a search for a fragment's poses with the learned potential PET-MAD (168 atoms): 1,337 s on 16 vCPUs (AMD EPYC).", "a search for a fragment's poses among spectators with the learned potential PET-MAD (176 atoms): 829 s on 16 vCPUs (Intel Xeon).", "r²SCAN+rVV10 single point on a slab in our DFT code, with a search for lower electronic states, 2 runs (158 to 176 atoms): 910 to 1,585 s each on 16 vCPUs (AMD EPYC, Intel Xeon).", "optB88-vdW single point on a slab in our DFT code, with a search for lower electronic states, 2 runs (158 to 176 atoms): 325 to 689 s each on 16 vCPUs (AMD EPYC, Intel Xeon).", "RPBE single point on a slab in our DFT code, with a search for lower electronic states, 2 runs (158 to 176 atoms): 191 to 229 s each on 16 vCPUs (AMD EPYC).", "rev-vdW-DF2 single point on a slab in our DFT code, with a search for lower electronic states (158 atoms): 134 s on 16 vCPUs (AMD EPYC).", "rev-vdW-DF2 force constants of an adsorbate by finite differences in our DFT code, 3 runs (176 atoms): 2,522 to 5,953 s each on 16 vCPUs (AMD EPYC, Intel Xeon)."]}